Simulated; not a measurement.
{"fragment": "Al(C2H5)3", "formula": "AlC6H15", "covered_by": "Br*, 8 in the cell, or 5.7 a nm²", "face": "Al₃Ta(110)", "about": "Part of a network of reactions for the thermal atomic layer deposition of Al3Ta on itself. The slab was cut from the crystal at rev-vdW-DF2's lattice (a = 3.846, c = 8.550 Å), and is 8.1 Å thick, with its lowest 57% of atoms held and Al outermost. In rev-vdW-DF2 it had the lowest surface energy of 23 endings of 9 low-index faces that aren't polar, each in its smallest cell, at chemical potentials midway between those of the film's equilibria with its two neighbouring solids. In rev-vdW-DF2's tests of this slab with Cl, CO and an adatom, a finer k-mesh than the energies' moved an energy of adsorption by up to 0.01 eV (0.7%), a wider cell (where the site was the same) by 0.01 eV (0.6%), and more held layers by 0.04 eV (2.3%), where the percentages are of those energies' mean size.", "method": "Plane-wave PAW DFT in our DFT code. rev-vdW-DF2 made the structures and vibrations, from starts that learned potentials proposed, and r²SCAN+rVV10, optB88-vdW and RPBE are single points on those structures. optB88-vdW is close kin to rev-vdW-DF2, so their agreement shows little. RPBE has no dispersion, so it binds large fragments too weakly, to the slab and to each other. A star marks what is adsorbed. Energies are electronic, with no zero-point energy unless they say so. PET-MAD ran with D3 dispersion. The slab is Al66Ta18, with its lowest 48 atoms held, in a cell of 1.40 nm² by 27.5 Å, with a dipole correction. Its k-mesh is 2×2 shifted for structures and 3×3 for energies, which are extrapolated from a Gaussian smearing of 0.2 eV. Each energy had a search for lower electronic states. rev-vdW-DF2's also tested for a magnet, and the other methods have spin only where it found one. In a bond or a structure the slab's atoms are marked (s) and the layer's (l), and z is from the slab's highest atom under the layer alone. Atoms count as bonded within 1.22 times the sum of their covalent radii plus 0.1 Å, and hollows of different stacking aren't told apart. Wavenumbers are with the slab held still, so by the reduced mass the stretch of a bond to one of its atoms is too low, by up to about half where that atom is much the lighter. The layer is held still too, so the stretch of a heavy atom's bond to one of its light atoms can be several times too low. The layer's copies are spectators, and whatever the equation names is added to them. Every structure has that same count, which stay whole on the slab but are arranged anew, and its energy is taken against the layer alone, as its own search arranged it, which needn't be the lowest way. What is added can squeeze the spectators into the rest of a small cell, which can cost more than on a wide face at this coverage. Only a metal atom that is added, bare or in a complex, may bond to spectators, and not if one of its ligands is their like. Any other bond to one counts as another species, and so as another step. Whether such a layer would form, or last at a process's temperature, isn't tested here.", "the_layer_alone_in_rev-vdW-DF2": {"copies_by_their_bonds": {"Br to 2 Al": 6, "Br to 1 Al": 2}}, "known_errors": ["Against 9 binding energies of H, O and small molecules on Ru, Rh and Ir, derived from measurements, the mean absolute error was 0.33 eV (29% of the mean size) in rev-vdW-DF2, 0.49 (43%) in r²SCAN+rVV10, 0.33 (29%) in optB88-vdW and 0.29 (25%) in RPBE. In rev-vdW-DF2, all of them were too strong. RPBE's error is mostly that of NH₃ and two alkanes, which it binds too weakly or not at all. In rev-vdW-DF2, 7 differences between them of over 0.2 eV (0.61 on average) were 25% off, and 100% had the right sign. So rev-vdW-DF2 missed our pass mark (0.2 eV and 25%, with differences under 50% off and 85% right in sign). Trends between faces are barely tested. No measured case had a halogen, a precursor or a large ligand, or was on Mo or a compound.", "In all 26 whole reactions that were checked against tabulated enthalpies (of metal halides, carbonyls and RuO₄), all four methods put the way from the gaseous precursor to the film too far uphill, by a mean 1.6 to 1.9 eV a molecule (47% to 57% of the mean size). Their spread doesn't show this error, and how it's shared among the steps is unknown.", "That check is of clean faces. Among spectators only two values were checked, water's binding among O on Ru and CO's barrier to burning among O on Rh (with 0.44 of a layer, against the measured 0.5), and the mean absolute error was 0.18 eV (20% of the mean size) in rev-vdW-DF2, 0.33 (37%) in r²SCAN+rVV10, 0.18 (21%) in optB88-vdW and 0.27 (30%) in RPBE. These are too few for a pass.", "A lower arrangement may exist. A fragment that is no step's reactant has seldom had such a start.", "Of 161 random states and tops on covered faces, a search twice as long from another seed found one lower by over 0.1 eV for 29 (18%), by 1.12 eV at most, and only a higher one for 25. It found one for 1 of the 2 that had none.", "In 14 random cases with no spin in the narrower cells, VASP's r²SCAN+rVV10 gave the saddles' heights over their two ends within 0.008 eV of this program's on average (1.0% of their mean size), and 0.04 eV at worst."], "search": "The learned potential PET-MAD relaxed 56 starts, and then 72 changes to the lowest. The starts brought the free molecule down onto the layer or into a hole in it, or took its poses from the clean face, so a lower form may lie behind a barrier. Some were set aside, as it broke up (4 starts). Another learned potential relaxed the lowest again. DFT relaxed 5 of the proposed structures.", "reaction": "Al(C2H5)3(g) → Al(C2H5)3*", "its_energy_eV": {"covered": {"rev-vdW-DF2": -1.23, "r²SCAN+rVV10": -1.41, "optB88-vdW": -1.37, "RPBE": 0.3, "range": "1.71 eV, 159% of their mean size (0.18 eV without RPBE)", "signs": "differ, but only by RPBE's"}, "clean": {"rev-vdW-DF2": -1.42, "r²SCAN+rVV10": -1.61, "optB88-vdW": -1.39, "RPBE": -0.05}}, "rise_from_the_clean_face_eV": {"rev-vdW-DF2": 0.19, "r²SCAN+rVV10": 0.19, "optB88-vdW": 0.01, "RPBE": 0.34, "range": "0.33 eV, 181% of their mean size (0.18 eV without RPBE)", "signs": "too near zero to tell"}, "entrance": "PET-MAD pressed the molecule through the layer onto the slab and lifted it off in several ways, and DFT relaxed only the highest point of the lowest one or two, with the height of its centre held and springs that keep its bonds from stretching far, which can raise it. A point whose layer then moved by over 0.8 Å is passed over, so the easiest way in may be lower. It lay 2.1 Å from the slab, and at -0.04 eV against the free molecule in rev-vdW-DF2. So no clear barrier over the gas was seen, but the potential may hide one further in.", "in_rev-vdW-DF2": {"bonded": "C to 1 Al; Al to a spectator's Br", "bonded_on_the_clean_face": "Al to 2 Al and 1 Ta; C to 1 Al (×2)", "bonds_to_the_slab_Å": {"C9–Al(s)": [2.09]}, "own_bonds_Å": {"Al1–C2": 1.96, "C2–C5": 1.54, "Al1–C9": 2.33, "C9–C12": 1.53, "Al1–C16": 1.97, "C16–C19": 1.54}, "bader_charge_e": 0.05, "bader_charges_e": {"Al1": 2.21, "C2": -0.67, "C5": 0.04, "C9": -0.78, "C12": 0.01, "C16": -0.67, "C19": 0.03}, "work_function_eV": {"the_layer_alone": 5.44, "with_it": 4.99}, "to_the_nearest_spectators_Å": ["Al1–Br(l) 2.51", "H11–Br(l) 2.71", "H13–Br(l) 3.08"], "structure_Å": "Al1 0.00 0.00 3.74; C2 1.60 0.10 4.87; H3 1.51 -0.78 5.54; H4 2.50 -0.10 4.25; C5 1.80 1.37 5.71; H6 0.91 1.60 6.32; H7 1.99 2.25 5.07; H8 2.65 1.27 6.40; C9 0.07 1.59 2.03; H10 -0.83 0.95 1.95; H11 1.02 1.03 2.14; C12 -0.08 2.82 2.93; H13 -0.86 3.50 2.55; H14 -0.35 2.60 3.98; H15 0.87 3.38 2.95; C16 -1.87 -0.02 4.34; H17 -2.55 -0.14 3.47; H18 -2.12 0.96 4.79; C19 -2.13 -1.15 5.36; H20 -3.18 -1.16 5.69; H21 -1.92 -2.14 4.93; H22 -1.51 -1.04 6.26; Al(s) 0.32 2.04 0.01; Br(l) 0.32 -2.15 2.47; Br(l) 3.57 1.94 2.22; Br(l) -3.66 2.40 1.92"}, "notes": ["Al(C2H5)3* is bound differently on the clean face (Al to 2 Al and 1 Ta; C to 1 Al (×2)), so the two faces' values are of unlike states."], "doubts": ["Some of these results are doubtful; see the notes after them."], "notes_on_the_results": {"doubts": ["In rev-vdW-DF2 3 of 5 starts of Al(C2H5)3* didn't stay as they were. The lowest of those moved an atom of the surface by 1.9 Å, 0.01 eV above the given state.", "In rev-vdW-DF2 1 of 5 starts of Al(C2H5)3* on the clean face didn't stay as they were. The lowest of those became Al(C2H5)2* + C2H5*, 0.01 eV above the given state, which may be short-lived.", "On PET-MAD 37 of 112 starts of Al(C2H5)3* on the clean face broke up, so it may split as it lands. Its state is only the lowest that stayed whole."]}, "run_times": ["a search for a fragment's layers with the learned potential PET-MAD (100 atoms): 2,437 s on 16 vCPUs (AMD EPYC).", "anneals by molecular dynamics, and relaxations with a learned potential, and not DFT (92 atoms): 103 s on one shared H100.", "relaxations with a learned potential, and not DFT, 2 runs (92 to 114 atoms): 1 to 3 s each on one shared H100.", "rev-vdW-DF2 relaxation of a slab in our DFT code, 10 runs (92 to 114 atoms): 81 to 1,339 s each on 16 vCPUs (AMD EPYC, Intel Xeon).", "rev-vdW-DF2 single point on a slab in our DFT code, with a search for lower electronic states, 5 runs (92 to 114 atoms): 30 to 713 s each on 16 vCPUs (AMD EPYC, Intel Xeon).", "a search for a fragment's poses with the learned potential PET-MAD (106 atoms): 1,658 s on 16 vCPUs (AMD EPYC).", "a search for a fragment's poses among spectators with the learned potential PET-MAD (114 atoms): 1,041 s on 16 vCPUs (AMD EPYC).", "r²SCAN+rVV10 single point on a slab in our DFT code, with a search for lower electronic states, 3 runs (92 to 114 atoms): 248 to 342 s each on 16 vCPUs (Intel Xeon).", "optB88-vdW single point on a slab in our DFT code, with a search for lower electronic states, 3 runs (92 to 114 atoms): 68 to 133 s each on 16 vCPUs (AMD EPYC, Intel Xeon).", "RPBE single point on a slab in our DFT code, with a search for lower electronic states, 3 runs (92 to 114 atoms): 56 to 114 s each on 16 vCPUs (AMD EPYC, Intel Xeon).", "rev-vdW-DF2 force constants of an adsorbate by finite differences in our DFT code, 4 runs (114 atoms): 593 to 1,605 s each on 16 vCPUs (AMD EPYC, Intel Xeon).", "rev-vdW-DF2 relaxation with a molecule's height held in our DFT code, with the learned potential PET-MAD choosing the steps, 2 runs (114 atoms): 134 to 427 s each on 16 vCPUs (AMD EPYC, Intel Xeon)."]}